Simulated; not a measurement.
{"formula": "BaEu2(PO4)2", "space_group": "R-3m", "property": "magnetic ordering temperature, exchange couplings and magnons", "method": {"name": "r²SCAN+U (U = 5.4 eV on Eu) linear response, with a classical Monte Carlo", "program": "The DFT code and UppASD 6.0.2", "known_error": "It gave 0.5 to 2.9 times the measured one, and came within a quarter for none."}, "notes": ["These values belong to the calculated collinear order, which may well not be the real one, and another order would have others.", "The spins are turned slightly, with all the electrons free to relax, and the energy is mapped on E = −Σ J e·e over pairs of unit vectors, so a positive J favours parallel spins.", "The Curie–Weiss temperature is much rougher than an ordering temperature, and can have the wrong sign where couplings compete.", "A coupling's neighbours are the number of such pairs that an atom of its first site has, on average.", "With the same couplings, quantum spins S would have mean-field and Curie–Weiss temperatures (S + 1)/S times as large as these classical ones.", "The model leaves out the spins' dipolar energy, which matters where they order at a few kelvin.", "With a U the couplings and magnons may still be too strong. Classical spins order too low, which can hide that in the temperature.", "The remaining notes are on the crystal's structure and ground state.", "r²SCAN can make the volume of a compound of divalent Eu 5% too small.", "r²SCAN puts europium's filled 4f states too high, so the real gap may be much wider than r²SCAN's.", "r²SCAN can choose the wrong magnetic order, or give one to a crystal that really has none."], "caution": "The crystal's structure or ground state is in some doubt; see the notes after the results.", "values": {"curie_temperature_K": 11, "mean_field_temperature_K": 22, "curie_weiss_temperature_K": 22, "model_keeps_the_order": true, "magnon_bandwidth_meV": 3.1, "spin_wave_stiffness_meV_Å2": 2.0, "exchange_stiffness_pJ_per_m": 0.07, "mean_spins_with_what_they_induce_μB": {"Eu": 7.0}, "chief_couplings": [{"pair": "Eu–Eu", "distance_Å": 3.53, "neighbours": 3, "J_meV": 1.77}, {"pair": "Eu–Eu", "distance_Å": 5.44, "neighbours": 6, "J_meV": 0.07}, {"pair": "Eu–Eu", "distance_Å": 6.49, "neighbours": 3, "J_meV": 0.01}]}, "structure": {"cell": {"a": 5.44, "c": 20.212}, "sites": [["Ba", "3a", 0, 0, 0], ["Eu", "6c", 0, 0, 0.2067], ["P", "6c", 0, 0, 0.41], ["O", "6c", 0, 0, 0.3339], ["O", "18h", 0.1542, 0.8458, 0.5635]], "relaxed_in": "r²SCAN", "starting_structure": "a calculated one from the Open Quantum Materials Database"}, "ground_state": {"method": "r²SCAN", "program": "dft", "energy_above_hull_meV_per_atom": 23, "magnetic_order": "ferromagnetic", "kind_of_order_is_decided_in_this_method": false}, "notes_on_the_results": {"notes": ["Europium's couplings are weak, so they can be sensitive to the PAW data, to the U, and to the orbitals on which that acts, which here are orthogonalised pseudo-atomic ones.", "In this calculation it is an insulator.", "All of one atom's couplings add up to: Eu +5.82 meV. The model fades them out between 7 and 14 Å, and each sum is of the faded ones, though the chief couplings are given whole.", "In the model this order is stable against every small turn, so no spiral, canting or other order lies lower.", "The magnons are from linear spin-wave theory without anisotropy. Their stiffness is the geometric mean of three principal values that run from 0.36 to 4.8 meV Å².", "The response is on a k-mesh of 128 points, with a smearing of 0.05 eV.", "The remaining notes are on the crystal's structure and ground state.", "Going by its formulas, the lowest mixture of competing phases holds more trivalent Eu than the crystal does. r²SCAN binds that ion too weakly, and so puts the crystal too low against that mixture.", "The magnetic order is undecided, since the lowest states are too close to rank with confidence.", "The gap depends on the order: in r²SCAN and on the same k-points, another state, with opposed spins and no net moment, has a gap that is 0.12 eV wider."]}, "run_times": {"this_property": ["r²SCAN+U single point (13 atoms, 108 k-points, spin-polarised, light settings): 19 s on 4 vCPUs (Intel Xeon).", "r²SCAN+U single point with exchange couplings (13 atoms, 128 k-points, spin-polarised): 5.4 min on 4 vCPUs (Intel Xeon).", "UppASD, classical Heisenberg Monte Carlo temperature scan with the model's ground state and spin waves (2 spins and 134 couplings per cell, supercells of some thousands of spins): 93 s on 2 vCPUs (Intel Xeon).", "Together these used 26 vCPU-minutes."]}}